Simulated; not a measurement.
{"formula": "CsSb", "space_group": "P2_12_12_1", "property": "band gap", "method": {"name": "HSE06, without phonons or spin–orbit coupling, but for the values that name the coupling", "program": "dft", "known_error": "In our tests on 150 semiconductors to which it gave 1 to 4 eV, HSE06 missed the measured gap by 0.3 eV on average, and was up to about 1 eV too narrow in ionic ones."}, "notes": ["The change that spin–orbit coupling makes to the gap is from HSE06 made self-consistent with it.", "In our tests on 16 gaps under 4 eV, HSE06 with the coupling was 0.2 eV narrower than measured on average, and it can be 1 eV narrower in an ionic crystal."], "values": {"band_gap_eV": 1.12, "gap_type": "direct", "valence_top_at": "Γ", "conduction_bottom_at": "Γ", "least_direct_gap_eV": 1.12, "band_gap_with_spin_orbit_eV": 1.07, "least_direct_gap_with_spin_orbit_eV": 1.07}, "measured": ["Measured: band gap 0.8 eV."], "structure": {"cell": {"a": 7.356, "b": 7.591, "c": 13.254}, "sites": [["Cs", "4a", 0.0921, 0.106, 0.4154], ["Cs", "4a", 0.1757, 0.3264, 0.7782], ["Sb", "4a", 0.091, 0.564, 0.528], ["Sb", "4a", 0.1783, 0.1744, 0.1159]], "relaxed_in": "r²SCAN+rVV10", "starting_structure": "a measured one from the Crystallography Open Database"}, "ground_state": {"method": "r²SCAN+rVV10", "program": "dft", "energy_above_hull_meV_per_atom": 0, "band_gap_eV": 0.81, "band_gap_with_spin_orbit_eV": 0.77, "magnetic_order": "none"}, "run_times": {"this_property": ["HSE06 single point with band energies (16 atoms, 18 k-points, bands at 3 k-points): 41 s on 32 vCPUs (AMD EPYC).", "HSE06 single point (16 atoms, 8 k-points): 18 s on 32 vCPUs (AMD EPYC).", "HSE06+SOC single point (16 atoms, 8 k-points): 1.7 min on 32 vCPUs (AMD EPYC).", "Together these used 86 vCPU-minutes."]}}